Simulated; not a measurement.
{"material": "AlN with Sc on 8.33% of the cation sites, as a (0001) film at +3% biaxial strain", "series": ["AlN with 4 Sc on cation sites, in a cell of 48 formula units, as a film: the strain changes", "AlN with 4 X on cation sites, in a cell of 48 formula units, as a film at +3% strain: the element X changes", "AlN with n Sc on cation sites, in a cell of 48 formula units, as a film at +3% strain: the number n changes"], "method": "Plane-wave PAW DFT in our DFT code, with static nuclei, in a neutral periodic cell of 48 formula units, Al44Sc4N48. Structures were searched with the learned potential PET-MAD, which also proposed the steps, and relaxed on r²SCAN+rVV10's forces at the k-point (¼, ¼, ¼). Values in r²SCAN, PBEsol and LDA are each relaxed again in that functional, on its own lattice, and HSE06's are single points on the r²SCAN+rVV10 structures. Energies, gaps and charges are taken on four k-points that include Γ, after a search for lower electronic states, which also tries spin in the main method, and in the others if the gap is narrow. A gap is between the last filled and the first empty level there, a defect's included. The smooth cutoff is centred at 570 eV, or 510 eV in HSE06. The film is a bulk cell with no surfaces, whose plane is held at this strain from the same composition's stress-free wurtzite phase (positive is tensile). Its height is free. The cations are in one fixed quasi-random arrangement. Coordinations are Hoppe's effective ones, with their weighted bond lengths. The layered structure is the wurtzite's own cell, relaxed with each column's mean buckling held at zero, so it needn't be a minimum. Two cells' levels are lined up by the mean electrostatic potential at their N atoms. There is no vibrational, surface or interface energy.", "known_errors": ["The checks against measurements give mean differences, for r²SCAN+rVV10 unless another method is named. Our marks were set beforehand. A value's is in brackets, and changes between compositions or stresses have to be within 50% of their size, with 80% going the right way.", "The lattice constant a, against AlScN and GaScN films: 0.8% off on 13 values (mark 1%); the changes are 31% off; 9 of 9 go the right way. This met our marks.", "The ratio c/a, against AlScN, AlBN, GaScN and ZnMgO films: 0.9% off on 20 values (mark 1.5%); the changes are 33% off; 12 of 12 go the right way. This met our marks.", "The HSE06 gap, against AlScN, AlBN, AlYN and ZnMgO films: 12% off on 13 values (mark 10%); the changes are 39% off; 7 of 8 go the right way. This missed our marks.", "The dopant's share past which rock salt is lower than wurtzite, against where it first appears in films: 33% off on 4 values (mark 25%). This missed our marks. It's 49% against 35 to 40% in AlScN, 37% against 58% in ZnMgO, and 19% against 30% in AlCrN.", "Other dopants weren't checked, nor the effects of vacancies or strain.", "VASP's r²SCAN+rVV10 differs by 1% on 7 energies (of 339 meV per formula unit on average).", "In undoped crystals, on 33 energies (of 350 meV per formula unit on average), the differences from the RPA are 3% for r²SCAN+rVV10, 5% for r²SCAN, 9% for PBEsol, 6% for LDA and 4% for HSE06.", "A doped cell's stress-free phases are searched twice, the second time harder. So a lower form may remain.", "Another quasi-random arrangement of the dopants changed 36 energies between phases by 5% on average, and 27 meV per formula unit at most."], "energy_over_the_wurtzite_phase_meV_per_formula_unit": {"layered hexagonal (held flat)": {"r²SCAN+rVV10": 168.9, "r²SCAN": 177.8, "PBEsol": 136.8, "LDA": 133.1, "HSE06": 168.6, "methods_agree_on_the_sign": "yes"}}, "lowest_of_these": {"r²SCAN+rVV10": "wurtzite", "r²SCAN": "wurtzite", "PBEsol": "wurtzite", "LDA": "wurtzite", "HSE06": "wurtzite"}, "changes": {"from": "AlN with Sc on 8.33% of the cation sites, as a (0001) film at 0% biaxial strain", "the layered hexagonal (held flat) phase's energy over the wurtzite phase's, in meV per formula unit": {"r²SCAN+rVV10": -210.2, "r²SCAN": -207.5, "PBEsol": -202.0, "LDA": -210.1, "HSE06": -207.2, "methods_agree_on_the_sign": "yes"}, "the wurtzite phase's gap, in eV": {"r²SCAN+rVV10": -0.55, "r²SCAN": -0.55, "PBEsol": -0.6, "LDA": -0.5, "HSE06": -0.63, "methods_agree_on_the_sign": "yes"}, "the wurtzite phase's last filled and first empty levels, in eV": {"HSE06": [0.4, -0.23]}}, "phases": {"wurtzite": {"search": "PET-MAD relaxed 17 starts, of which 17 kept this phase, and r²SCAN+rVV10 refined 1.", "r²SCAN+rVV10": {"a_A": 3.236, "c_A": 4.87, "c_over_a": 1.505, "mean_u": 0.3949, "least_and_most_buckling_of_a_column_A": [0.4, 0.54], "volume_per_cation_site_A3": 22.08, "by_element": {"Al": {"coordination": 4.0, "bond_A": 1.92, "bader_charge_e": 2.5}, "Sc": {"coordination": 4.1, "bond_A": 2.092, "bader_charge_e": 1.91}, "N": {"coordination": 3.9, "bond_A": 1.929, "bader_charge_e": -2.44}}, "mean_stress_in_the_plane_GPa": 11.6}, "r²SCAN": {"a_A": 3.24, "c_A": 4.881}, "PBEsol": {"a_A": 3.245, "c_A": 4.863}, "LDA": {"a_A": 3.219, "c_A": 4.821}, "gap_eV": {"r²SCAN+rVV10": 4.12, "r²SCAN": 4.14, "PBEsol": 3.41, "LDA": 3.61, "HSE06": 4.85}}, "layered hexagonal (held flat)": {"r²SCAN+rVV10": {"a_A": 3.236, "c_A": 4.276, "c_over_a": 1.321, "mean_u": 0.5, "least_and_most_buckling_of_a_column_A": [0.0, 0.0], "volume_per_cation_site_A3": 19.39, "by_element": {"Al": {"coordination": 4.2, "bond_A": 1.904, "bader_charge_e": 2.53}, "Sc": {"coordination": 4.7, "bond_A": 2.058, "bader_charge_e": 1.86}, "N": {"coordination": 4.2, "bond_A": 1.914, "bader_charge_e": -2.47}}, "mean_stress_in_the_plane_GPa": -13.7}, "r²SCAN": {"a_A": 3.24, "c_A": 4.286}, "PBEsol": {"a_A": 3.245, "c_A": 4.278}, "LDA": {"a_A": 3.219, "c_A": 4.235}, "gap_eV": {"r²SCAN+rVV10": 3.06, "r²SCAN": 3.07, "PBEsol": 2.6, "LDA": 2.57, "HSE06": 3.96}, "last_filled_and_first_empty_levels'_shifts_from_the_wurtzite_phase_eV": {"HSE06": [1.04, 0.15]}}}, "r²SCAN+rVV10_structure_of_the_wurtzite_phase": {"cell_A": [[9.708, 0.0, 0.0], [0.0, 11.21, 0.0], [0.0, 0.0, 9.741]], "fractional_positions": {"Al": "0.9995 0.0017 0.0003; 0.1656 0.2500 0.9994; 0.0006 0.1663 0.2514; 0.1593 0.4146 0.2483; 0.9957 0.9996 0.5021; 0.1621 0.2514 0.5019; 0.9997 0.1670 0.7505; 0.1638 0.4182 0.7528; 0.9990 0.5006 0.0003; 0.1651 0.7496 0.0002; 0.0023 0.6670 0.2517; 0.1601 0.9154 0.2480; 0.9953 0.4985 0.5020; 0.1613 0.7527 0.5022; 0.0001 0.6663 0.7502; 0.1648 0.9171 0.7538; 0.3326 0.0002 0.0041; 0.5003 0.2481 0.0021; 0.3310 0.1713 0.2489; 0.5053 0.4101 0.2526; 0.5044 0.2452 0.4997; 0.3320 0.1626 0.7527; 0.3328 0.5004 0.0065; 0.4960 0.7525 0.9970; 0.3301 0.6754 0.2497; 0.5027 0.9182 0.2489; 0.5045 0.7521 0.5040; 0.3293 0.6692 0.7513; 0.5002 0.9176 0.7524; 0.6680 0.0001 0.0002; 0.8342 0.2489 0.0010; 0.6688 0.1645 0.2502; 0.8352 0.4120 0.2510; 0.6720 0.9982 0.5016; 0.8334 0.2489 0.5007; 0.6684 0.1622 0.7514; 0.8373 0.4161 0.7519; 0.6680 0.4950 0.0000; 0.8390 0.7530 0.9994; 0.8370 0.9195 0.2510; 0.6755 0.5007 0.5022; 0.8341 0.7505 0.5025; 0.6708 0.6692 0.7542; 0.8350 0.9172 0.7515", "Sc": "0.3320 0.9994 0.4874; 0.4994 0.4157 0.7396; 0.3290 0.5029 0.4815; 0.6673 0.6670 0.2376", "N": "0.9997 0.0032 0.1947; 0.1644 0.2503 0.1939; 0.9990 0.1646 0.4477; 0.1481 0.4106 0.4414; 0.0000 0.0010 0.6981; 0.1668 0.2506 0.6988; 0.0000 0.1670 0.9455; 0.1667 0.4174 0.9501; 0.9972 0.5011 0.1950; 0.1642 0.7499 0.1944; 0.9988 0.6643 0.4483; 0.1489 0.9118 0.4417; 0.9998 0.4997 0.6979; 0.1640 0.7527 0.6982; 0.0006 0.6660 0.9450; 0.1660 0.9169 0.9503; 0.3313 0.0017 0.2053; 0.5008 0.2462 0.1974; 0.3314 0.1821 0.4426; 0.5164 0.4104 0.4527; 0.3311 0.9973 0.7030; 0.5004 0.2333 0.6941; 0.3326 0.1661 0.9494; 0.4977 0.4157 0.9551; 0.3336 0.5007 0.2099; 0.4870 0.7583 0.1897; 0.3328 0.6863 0.4440; 0.5165 0.9121 0.4433; 0.3191 0.5076 0.6957; 0.5007 0.7500 0.7017; 0.3315 0.6661 0.9478; 0.4998 0.9190 0.9479; 0.6690 0.9996 0.1949; 0.8353 0.2472 0.1967; 0.6698 0.1631 0.4457; 0.8343 0.4143 0.4464; 0.6689 0.9973 0.6978; 0.8328 0.2495 0.6967; 0.6675 0.1664 0.9472; 0.8350 0.4147 0.9466; 0.6688 0.4849 0.1939; 0.8485 0.7581 0.1933; 0.6684 0.6660 0.4529; 0.8342 0.9159 0.4470; 0.6818 0.5071 0.6978; 0.8354 0.7522 0.6991; 0.6679 0.6669 0.9554; 0.8343 0.9181 0.9459"}}, "run_times": ["one phase's search with PET-MAD, and its r²SCAN+rVV10 relaxations in our DFT code (96 atoms): 147 s on 4 vCPUs (AMD EPYC).", "one phase's search with PET-MAD, and its r²SCAN+rVV10 relaxations in our DFT code (96 atoms): 113 s on 8 vCPUs (AMD EPYC).", "one phase's r²SCAN+rVV10 relaxations in our DFT code as a clamped film, with starts and steps from PET-MAD (96 atoms): 155 s on 4 vCPUs (AMD EPYC).", "one route's r²SCAN+rVV10 relaxations and elastic bands in our DFT code, with starts and steps from PET-MAD (96 atoms): 500 s on 8 vCPUs (AMD EPYC).", "r²SCAN+rVV10 single points in our DFT code, with a search for lower electronic states and Bader charges (96 atoms): 168 s on 16 vCPUs (AMD EPYC).", "the phases, bands and saddle relaxed again in r²SCAN, in our DFT code, with steps from PET-MAD (96 atoms): 385 s on 8 vCPUs (AMD EPYC).", "r²SCAN single points in our DFT code, with a search for lower electronic states (96 atoms): 83 s on 16 vCPUs (AMD EPYC).", "the phases, bands and saddle relaxed again in PBEsol, in our DFT code, with steps from PET-MAD (96 atoms): 274 s on 8 vCPUs (AMD EPYC).", "PBEsol single points in our DFT code, with a search for lower electronic states (96 atoms): 21 s on 16 vCPUs (AMD EPYC).", "the phases, bands and saddle relaxed again in LDA, in our DFT code, with steps from PET-MAD (96 atoms): 268 s on 8 vCPUs (AMD EPYC).", "LDA single points in our DFT code, with a search for lower electronic states (96 atoms): 24 s on 16 vCPUs (AMD EPYC).", "HSE06 single points in our DFT code, with a search for lower electronic states (96 atoms): 22 s on one H200."]}